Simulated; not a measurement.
{"formula": "Mo2Rh5Ir", "space_group": "Amm2", "property": "orbital make-up of the electronic states", "method": {"name": "r²SCAN, with Löwdin's projections of the states", "program": "our DFT code", "known_error": "In our tests on 61 crystals, our DFT code and VASP agreed within 0.05 eV on a centre and 1 point on a share nine times in ten, but another choice of orbitals often changes a share by 10 to 60% of itself, and typically moves a centre by 0.1 eV, or by 0.3 for an early metal's d and 0.7 for a metal's p."}, "notes": ["Our DFT code projects the states on free atoms' orbitals, made orthogonal by Löwdin's method, and our own script averages over energy, so counts and shares are approximate.", "A shell's centre is the mean energy of the middle 80% of its filled states, over all its element's atoms, and its marks are the means around their 10% and 90% points. Its count includes its share of the bonds, so a formally empty shell has one too.", "Energies are from the Fermi level, and states are counted down to −12 eV, or −17 for Mo 4d. A shell may have gaps between its marks, so its centre is a mean and needn't be a level. Weight in a distant band can pull a mark far out, and the centre too.", "Densities of states are of both spins, and are converged to about 5%, except beside narrow peaks and in dips. Those at the Fermi level are averaged over about 0.1 eV, so beside a steep edge they take in its tail.", "The rest of the states lies in shells that aren't named, such as most elements' outer s, or in no orbital, as between the atoms. Most metals' empty p shells aren't projected on, so their neighbours' counts and shares take in part of that weight.", "These states are calculated without spin–orbit coupling, which would split Ir 5d."], "structure": {"cell": {"a": 4.346, "b": 5.46, "c": 9.482}, "sites": [["Mo", "2a", 0, 0, 0], ["Mo", "2b", 0.5, 0, 0.3351], ["Rh", "2a", 0, 0, 0.4996], ["Rh", "4d", 0, 0.2498, 0.2498], ["Rh", "4e", 0.5, 0.2497, 0.0845], ["Ir", "2b", 0.5, 0, 0.8334]], "relaxed_in": "r²SCAN", "starting_structure": "a calculated one from the Open Quantum Materials Database"}, "values": {"filled_shells": {"Mo 4d": {"electrons_per_atom": 5.1, "centre_eV": -3.42, "lower_mark_eV": -6.0, "upper_mark_eV": -1.0}, "Rh 4d": {"electrons_per_atom": 8.2, "centre_eV": -3.44, "lower_mark_eV": -5.8, "upper_mark_eV": -1.2}, "Ir 5d": {"electrons_per_atom": 7.8, "centre_eV": -3.86, "lower_mark_eV": -6.1, "upper_mark_eV": -1.3}}, "states_at_the_fermi_level_per_eV_per_atom": 0.78, "mean_states_per_eV_per_atom_in_ranges_from_the_fermi_level": {"−1.5 to 0 eV": 0.82, "−0.3 to 0 eV": 0.64, "0 to 0.3 eV": 0.83, "0 to 1.5 eV": 1.11}, "shares_at_the_fermi_level_percent": {"Rh 4d": 63, "Mo 4d": 22, "Ir 5d": 10, "the rest": 5}, "states_at_the_fermi_level_per_eV_per_atom_of_its_element": {"Mo 4d": 0.68, "Rh 4d": 0.78, "Ir 5d": 0.64}}, "ground_state": {"method": "r²SCAN", "program": "our DFT code", "energy_above_hull_meV_per_atom": 0, "magnetic_order": "none"}, "notes_on_the_results": {"notes": ["Within 1.5 eV of the Fermi level the density of states, per eV and atom and averaged over about 0.1 eV, is highest (1.55) at −1.35 eV. Within 1.5 eV of the Fermi level it is lowest (0.51) at −0.50 eV."]}, "run_times": {"this_property": ["Our DFT code, r²SCAN single point with density of states (8 atoms, 8×8×8 k-mesh, 2,940-point k-mesh for the density of states): 38 s on 16 vCPUs (AMD EPYC)."]}}